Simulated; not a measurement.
{"formula": "Ca6Pd2Ag", "space_group": "Immm", "property": "orbital make-up of the electronic states", "method": {"name": "r²SCAN, with Löwdin's projections of the states", "program": "our DFT code", "known_error": "In our tests on 61 crystals, our DFT code and VASP agreed within 0.05 eV on a centre and 1 point on a share nine times in ten, but another choice of orbitals often changes a share by 10 to 60% of itself, and typically moves a centre by 0.1 eV, or by 0.3 for an early metal's d and 0.7 for a metal's p."}, "notes": ["Our DFT code projects the states on free atoms' orbitals, made orthogonal by Löwdin's method, and our own script averages over energy, so counts and shares are approximate.", "A shell's centre is the mean energy of the middle 80% of its filled states, over all its element's atoms, and its marks are the means around their 10% and 90% points. Its count includes its share of the bonds, so a formally empty shell has one too.", "Energies are from the Fermi level, and states are counted down to −12 eV. A shell may have gaps between its marks, so its centre is a mean and needn't be a level. Weight in a distant band can pull a mark far out, and the centre too.", "Densities of states are of both spins, and are converged to about 5%, except beside narrow peaks and in dips. Those at the Fermi level are averaged over about 0.1 eV, so beside a steep edge they take in its tail.", "The rest of the states lies in shells that aren't named, such as most elements' outer s, or in no orbital, as between the atoms. Most metals' empty p shells aren't projected on, so their neighbours' counts and shares take in part of that weight.", "The empty d shell of Ca is projected on for the shares, and not for the counts.", "The d shell of Ca is wide enough to take in part of the neighbours' states, so its weight at the Fermi level can be too high."], "structure": {"cell": {"a": 9.667, "b": 9.993, "c": 10.867}, "sites": [["Ca", "8l", 0, 0.3076, 0.2435], ["Ca", "8m", 0.1799, 0, 0.1592], ["Ca", "8n", 0.2862, 0.3249, 0], ["Pd", "4g", 0, 0.1939, 0], ["Pd", "4i", 0, 0, 0.372], ["Ag", "2b", 0, 0.5, 0.5], ["Ag", "2d", 0.5, 0, 0.5]], "relaxed_in": "r²SCAN", "starting_structure": "a calculated one from the Alexandria database"}, "values": {"filled_shells": {"Pd 4d": {"electrons_per_atom": 9.7, "centre_eV": -3.01, "lower_mark_eV": -3.5, "upper_mark_eV": -2.4}, "Ag 4d": {"electrons_per_atom": 9.9, "centre_eV": -4.75, "lower_mark_eV": -4.9, "upper_mark_eV": -4.5}}, "states_at_the_fermi_level_per_eV_per_atom": 0.56, "mean_states_per_eV_per_atom_in_ranges_from_the_fermi_level": {"−1.5 to 0 eV": 0.46, "−0.3 to 0 eV": 0.55, "0 to 0.3 eV": 0.6, "0 to 1.5 eV": 0.87}, "shares_at_the_fermi_level_percent": {"Ca 3d": 56, "Pd 4d": 4, "Ag 4d": 1, "the rest": 39}, "states_at_the_fermi_level_per_eV_per_atom_of_its_element": {"Ca 3d": 0.48, "Pd 4d": 0.097, "Ag 4d": 0.036}}, "ground_state": {"method": "r²SCAN", "program": "our DFT code", "energy_above_hull_meV_per_atom": 34, "magnetic_order": "none"}, "notes_on_the_results": {"notes": ["Within 1.5 eV of the Fermi level the density of states, per eV and atom and averaged over about 0.1 eV, is highest (1.11) at +1.20 eV. Within 1.5 eV of the Fermi level it is lowest (0.37) at −0.80 eV."]}, "run_times": {"this_property": ["Our DFT code, r²SCAN single point with density of states, 2 runs (18 atoms, 5×5×5 k-mesh, 10×10×10 k-mesh for the density of states): 58 s to 2.5 min each on 16 vCPUs.", "Of these, the runs added for the analysis of the shells (methods run: r²SCAN) used 41 vCPU-minutes.", "Of these, the runs added for the analysis of the Fermi level (methods run: r²SCAN) used 15 vCPU-minutes.", "A calculation may also rest on runs that weren't added for it."]}}